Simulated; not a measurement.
{"formula": "BaMoN3", "space_group": "C2/m", "property": "band gap under pressure", "method": {"name": "r²SCAN, from cells of slightly less and more volume with the shape and atoms relaxed, at 0 K", "program": "dft", "known_error": "In our tests of r²SCAN on nine mostly stiff crystals without moments, the gap's dE/d ln V was on average 1.0 eV from the measured one and its dE/dP 7 meV per GPa, though a soft crystal's error per GPa can be many times that."}, "caution": "Some of these results are doubtful; see the notes after them.", "structure": {"cell": {"a": 13.652, "b": 3.895, "c": 6.54, "beta": 105.31}, "sites": [["Ba", "4i", 0.1051, 0, 0.3149], ["Mo", "4i", 0.3388, 0, 0.1214], ["N", "4i", 0.1886, 0, 0.9846], ["N", "4i", 0.3534, 0, 0.3976], ["N", "4i", 0.4705, 0, 0.0646]], "relaxed_in": "r²SCAN", "starting_structure": "a calculated one from the Alexandria database"}, "values": {"gap_slope_with_pressure_meV_per_GPa": 6.7, "gap_slope_with_log_volume_eV": -0.71, "least_direct_gap_slope_with_log_volume_eV": -0.76, "hydrostatic_bulk_modulus_GPa": 107}, "ground_state": {"method": "r²SCAN", "program": "dft", "energy_above_hull_meV_per_atom": 68, "band_gap_eV": 0.68, "magnetic_order": "none"}, "notes_on_the_results": {"notes": ["With 2% less and more volume (steps of 0.02 in ln V), and the shape and atoms relaxed, the pressure changes by +2.24 and −2.06 GPa, which is a bulk modulus of 107 GPa. Each 1% of volume changes a by 0.45%, b by 0.17% and c by 0.35%, and the angles too.", "The r²SCAN gap changes by +12 meV when squeezed and by −17 meV when stretched, so dE/d ln V is −0.71 eV and dE/dP is 6.7 meV per GPa.", "The least direct gap changes by +15 meV when squeezed and by −15 meV when stretched, so its dE/d ln V is −0.76 eV and its dE/dP is 7.1 meV per GPa.", "A slope of under 1 eV in the volume is within the method's error, so even its sign is unsure.", "The remaining notes are on the crystal's structure and ground state.", "At its size, the gap in r²SCAN is typically 20 to 40% too narrow, by our tests, and can be under half the real one."]}, "run_times": {"this_property": ["r²SCAN relaxation in a fixed cell, 9 runs (10 atoms, 240 k-points): from 11 s (4 steps) to 30 s (6 steps) on 16 vCPUs, summing to 2.5 min.", "r²SCAN single point with band energies, 3 runs (10 atoms, bands at 79 k-points): from 13 s (128 k-points) to 15 s (135 k-points) on 4 vCPUs (Intel Xeon), summing to 42 s.", "Together these used 42 vCPU-minutes."]}}